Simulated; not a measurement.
{"formula": "GaAs", "space_group": "F-43m", "property": "the electronic and static permittivities, Born charges and optical vibrations at Γ", "method": {"name": "the dielectric response, starting from the crystal as relaxed in PBEsol", "program": "our DFT code", "run_in": "PBEsol", "as_run": ["Our DFT code calculated the response to a field and the vibrations at Γ by perturbation theory in PBEsol, for the relaxed crystal. The k-mesh may be coarse for the vibrations. It wasn't refined further, since a small error in their forces would change the static permittivity by under 4%."], "by_quantity": ["birefringence: PBEsol, of the electrons alone, at long wavelengths; in size", "refractive index: PBEsol, of the electrons alone, at long wavelengths"], "in_general": "Perturbation theory gives the electronic permittivity and, except in most magnets, the Born charges. Where it can't take the ground state's functional, another stands in. Harmonic vibrations give the ions' part. Against measurements, r²SCAN's electronic permittivity was typically 5% off (HSE06's 2%), at worst 31% high or 66% low, and the top frequency 3%. Across 120 crystals, r²SCAN's static permittivity was typically 4% off below 20, and 21% above. Our DFT code gives the electrons' response and force constants. A repeat uses VASP. Our own scripts take slopes where runs give only forces or Berry phases, impose symmetry and sum rules, find the modes, and apply Gonze and Lee's formulas.", "caveats": ["In our tests r²SCAN's ε∞ was 7% above measurement in GaAs, but 29% in Cu₂O, whose band edge has d states."]}, "caution": "Some of these results are doubtful; see the notes after them.", "structure": {"cell": {"a": 5.658}, "sites": [["Ga", "4a", 0, 0, 0], ["As", "4c", 0.25, 0.25, 0.25]], "relaxed_in": "PBEsol", "starting_structure": "a measured one from the Crystallography Open Database"}, "values": {"electronic_permittivity": 14.25, "static_permittivity": 16.2, "refractive_index": 3.776, "birefringence": 0, "lowest_optical_vibration_at_Γ_in_cm⁻¹": 263, "highest_vibration_at_Γ_without_the_longitudinal_shift_in_cm⁻¹": 263, "highest_vibration_at_Γ_with_the_longitudinal_shift_in_cm⁻¹": 280}, "notes_on_the_results": {"notes": ["Our DFT code calculated the response to a field and the vibrations at Γ by perturbation theory in PBEsol, for the relaxed crystal. The k-mesh may be coarse for the vibrations. It wasn't refined further, since a small error in their forces would change the static permittivity by under 4%.", "Electronic permittivity ε∞, with the ions held: 14.25. Well below the gap and above the vibrations, the mean gives a refractive index of 3.776. In PBEsol, whose gaps are usually too narrow, the least direct gap is only 0.42 eV, so the index and the figures that follow from it may be too large. In our tests r²SCAN's ε∞ was 7% above measurement in GaAs, but 29% in Cu₂O, whose band edge has d states.", "Born charges in e, as means over directions: Ga +2.12, As −2.12.", "Static permittivity, with the ions free and the cell held: 16.2. The ions' part comes from the vibration at 263 cm⁻¹, whose kinetic energy is 52% Ga and 48% As.", "Optical vibrations at Γ, without the longitudinal shift, in cm⁻¹: 263* (×3). Those marked * are infrared-active. With the field that a long polar wave brings, the highest frequency in any direction is 280 cm⁻¹."], "on_the_method": {"caveats": ["In PBEsol, whose gaps are usually too narrow, the least direct gap is only 0.42 eV, so the index and the figures that follow from it may be too large."]}}, "run_times": {"this_calculation": ["Our DFT code, PBEsol DFPT Γ-point phonons, permittivity and Born charges with their ground state (2 atoms, 9×9×9 k-mesh, 12×12×12 non-uniform k-mesh for the field's response in a reduced basis): 26 s on 4 vCPUs (Intel Xeon)."]}}